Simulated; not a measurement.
{"formula": "BaZn2P2", "space_group": "I4/mmm", "property": "surface energy and band edges", "of": {"face": "(1 0 1)", "termination": "half a plane of Ba, with Zn at 0.96 Å beneath it as cut"}, "method": {"name": "r²SCAN on a slab, with HSE06 for the band edges that are marked so", "program": "dft", "known_error": "In our tests on ten faces, ionisation energies were on average 0.4 eV off in HSE06 and 0.8 in r²SCAN, and up to 1.1 and 1.7 too low (MgO), and seven faces' affinities 0.3 and 0.4 eV off on average, and up to 0.9 and 1.2; the surface energy is untested."}, "notes": ["The cut leaves half of one plane on each side, and a face that ends in a whole plane can have very different values.", "The cut breaks 14.4 Ba–P (3.40 Å), 7.2 Zn–P (2.47 Å) and 7.2 Zn–Zn (2.83 Å) bonds per nm², for the two new faces together.", "The Zn–Zn pairs were taken for bonds by their distances alone. Here those atoms are at most weakly bonded to each other, so those pairs are better read as contacts.", "The slab is bare and stoichiometric. A learned potential (PET-OMat) chose its cut and starting positions, from which r²SCAN relaxed it, with its middle held. A reconstruction may have been missed.", "The remaining notes are on the crystal's structure and ground state.", "A real form can lie above another if it is made at high pressure or temperature. DFT can also misrank two forms, as r²SCAN puts rutile above anatase, and hcp Co above bcc."], "caution": "The crystal's structure or ground state is in some doubt; see the notes after the results.", "structure": {"cell": {"a": 4.002, "c": 13.279}, "sites": [["Ba", "2a", 0, 0, 0], ["Zn", "4d", 0, 0.5, 0.25], ["P", "4e", 0, 0, 0.3586]], "relaxed_in": "r²SCAN", "starting_structure": "a measured one from the Crystallography Open Database", "slab": {"atoms": 60, "thickness_A": 23.0, "surface_cell": {"a": 7.22, "b": 8.0, "gamma": 73.9}}}, "values": {"surface_energy_J_per_m2": 0.68, "ionisation_energy_eV": 2.47, "electron_affinity_eV": 2.34, "ionisation_energy_hse06_eV": 2.66, "electron_affinity_hse06_eV": 2.12, "gap_at_face_eV": 0.14, "tensile_surface_stress_averaged_over_directions_N_per_m": 0.2, "outer_atoms_move_out_from_slab_middle_A": {"Ba": -0.37}}, "measured": ["Measured on BaZn2P2 (I4/mmm): ionisation energy 4.9 eV (powder, photoelectron yield spectroscopy)."], "ground_state": {"method": "r²SCAN", "program": "dft", "energy_above_hull_meV_per_atom": 25, "magnetic_order": "none"}, "notes_on_the_results": {"notes": ["Another cut of this face gives 0.72 J/m².", "The remaining notes are on the crystal's structure and ground state.", "The crystal lies 25 meV per atom above another structure of this formula, one built by analogy with a form of BaZn₂As₂, in space group Pnma.", "In r²SCAN, a gap as narrow as this crystal's is often half the real one, or less."]}, "run_times": {"this_property": ["The learned potential PET-OMat, first guess at the structure, which DFT may not use (5 atoms): 6 s on 4 vCPUs (Intel Xeon).", "The learned potential PET-OMat, screening and relaxations of candidate slabs, 3 runs (at most 128 atoms): from 24 s (1 face) to 1.9 min (12 faces) on 16 vCPUs (Intel Xeon), summing to 2.9 min.", "r²SCAN relaxation in a fixed cell, 8 runs (cell with vacuum): from 11 s (20 atoms, 16 k-points, 4 steps) to 47 s (60 atoms, 12 k-points, 5 steps) on 16 vCPUs (AMD EPYC), summing to 3.4 min.", "r²SCAN single point, 7 runs (cell with vacuum): from 12 s (30 atoms, 25 k-points) to 50 s (60 atoms, 16 k-points) on 16 vCPUs (AMD EPYC), summing to 3.0 min.", "r²SCAN single point, 9 runs: from 9 s (5 atoms, 336 k-points) to 37 s (20 atoms, 28 k-points, cell with vacuum) on 4 vCPUs (AMD EPYC), summing to 3.0 min.", "r²SCAN single point with band energies, 4 runs (cell with vacuum): from 40 s (30 atoms, 25 k-points, bands at 28 k-points) to 89 s (60 atoms, 16 k-points, bands at 20 k-points) on 16 vCPUs (AMD EPYC), summing to 3.6 min.", "r²SCAN single point with band energies (5 atoms, 147 k-points, bands at 1 k-point): 7 s on 4 vCPUs (AMD EPYC).", "HSE06 single point with band energies, 2 runs (5 atoms, 147 k-points): 13 s (bands at 4 k-points) and 14 s (bands at 3 k-points) on 16 vCPUs (AMD EPYC).", "HSE06 single point, 4 runs (cell with vacuum): from 91 s (20 atoms, 9 k-points) to 32 min (40 atoms, 6 k-points) on 16 vCPUs (AMD EPYC), summing to 46 min.", "Together these used 16 vCPU-hours.", "These runs were for 4 cuts of its faces together."]}}